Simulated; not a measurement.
{"guest": "As", "face": "hexagonal MoSi₂(10-11)", "about": "As in place of Mo, from the face inwards. That bears on whether it gathers at the face of a growing film of MoSi2, or is buried in it. The face was cut from the crystal with a = 4.61, c = 6.60 Å, with Si outermost.", "method": "Plane-wave PAW DFT in VASP 6.6.1, with its usual datasets at 450 eV. rev-vdW-DF2 made the structures, from the proposals of the learned potential PET-MAD. RPBE, BEEF-vdW and r²SCAN+rVV10 are single points on those, with all lengths scaled to each one's own lattice. The face is an ideal one, in a small cell with no other defect, and energies are electronic unless they say otherwise. The slab is Mo18Si40, 10.2 Å thick with its lowest 18 atoms held, in a cell of 0.71 nm² by 23.8 Å. Its k-mesh is 3×3 for structures and 4×4 shifted for energies, which are extrapolated from a Gaussian smearing of 0.2 eV, and have a dipole correction. The slab's runs have no spin, and each state was tested for a magnet from one start in rev-vdW-DF2. Against rev-vdW-DF2's, lengths are +0.5% in RPBE, +0.0% in BEEF-vdW, -0.5% in r²SCAN+rVV10. The guest is counted from AsH3 less 3/2 H2, in the gas, and the atom that it replaces from solid Mo, which needn't be in equilibrium with this compound.", "search": "One Mo atom was replaced in each of 4 of its planes. At each site, PET-MAD relaxed 32 starts up to 1.5 Å off the site, and DFT the lowest one or two that stayed within 2.4 Å of it and left the other atoms on theirs. Any structure in which whole planes of the film had slid was set aside, even if lower, since these values are for the unfaulted film. The guest may be lower between the atoms, on top of the face, or where a neighbour has filled the site, none of which is sought here, and nor is any barrier.", "known_errors": ["Our check against measurements, mostly quoted ones, had only lone atoms in pure metals, with no halogen and only two on a lattice site. It added the interstitials' zero-point energies. For the deepest H's energy against the enthalpy of solution in the bulk, in 14 cases (H), rev-vdW-DF2 was off by a mean 0.11 eV (24% of their mean size), and by 21% in the changes between them, which met our mark. The first figure is 42% in RPBE, 52% in BEEF-vdW and 23% in r²SCAN+rVV10. For the face's state against the deepest, beside the enthalpy of segregation, in 15 cases (C, S, Si and H), rev-vdW-DF2 was off by a mean 0.29 eV (23% of their mean size), and by 56% in the changes between them, which missed our mark. The first figure is 25% in RPBE, 25% in BEEF-vdW and 30% in r²SCAN+rVV10. Those on a lattice site were off by 0.70 eV (50%) and 0.75 eV (79%), against measurements that we had marked beforehand as weak.", "In random samples, the differences between a case's states and tops moved by a mean 0.01 eV (1% of their mean size) and at most 0.10 eV, in 174 cases, with two more k-points each way in rev-vdW-DF2. Lone atoms' formation energies then moved by a mean 0.01 eV (1% of their mean size) and at most 0.14 eV, in 171 cases. The Bader charges' grid wasn't tested.", "Our DFT code, a second code with its own datasets, differed on the energies between states and tops by a mean 0.02 eV (1% of their mean size) and at most 0.14 eV, in 122 cases, and in r²SCAN+rVV10 by a mean 0.02 eV (1% of their mean size) and at most 0.15 eV, in 122 cases. It didn't repeat the formation energies.", "On lattice sites, a larger slab moved those differences in rev-vdW-DF2 by a mean 0.11 eV (13% of their mean size) and at most 0.53 eV, in 18 cases, and the formation energies by a mean 0.09 eV (5% of their mean size) and at most 0.59 eV, in 20 cases.", "Between the atoms, a larger slab moved those differences in rev-vdW-DF2 by a mean 0.08 eV (4% of their mean size) and at most 0.37 eV, in 9 cases, and the formation energies by a mean 0.05 eV (4% of their mean size) and at most 0.20 eV, in 9 cases.", "With three times the starts, on the same potential, 1 of 119 states and 1 of 15 tops were new or over 0.05 eV lower."], "sites": [{"site_under_the_outermost_atoms_Å": 1.2, "the_guest_lies": "beside or over the vacancy, rather than in it", "formation_energy_eV": {"rev-vdW-DF2": 0.73, "RPBE": 1.23, "BEEF-vdW": 1.01, "r²SCAN+rVV10": 1.09, "range": "0.50 eV, 49% of their mean size", "signs": "agree"}, "energy_over_that_at_4.6_Å_eV": {"rev-vdW-DF2": -3.1, "RPBE": -3.14, "BEEF-vdW": -3.19, "r²SCAN+rVV10": -3.51, "range": "0.41 eV, 13% of their mean size", "signs": "agree"}, "in_rev-vdW-DF2": {"move_off_the_site_Å": 1.97, "height_over_the_clean_face's_outermost_atoms_Å": 0.7, "nearest_neighbours_Å": {"Si": [2.41, 2.49, 2.56, 2.9]}, "bader_charge_e": -0.48, "largest_move_of_a_film_atom_Å": 1.36, "it_and_its_neighbours_Å": "As 0.00 0.00 0.70; Si 1.59 0.85 -0.89; Si -1.69 -0.28 -1.11; Si 0.35 -2.46 0.07; Si -1.23 2.56 0.12"}}, {"site_under_the_outermost_atoms_Å": 1.7, "the_guest_lies": "beside or over the vacancy, rather than in it", "formation_energy_eV": {"rev-vdW-DF2": 0.94, "RPBE": 1.51, "BEEF-vdW": 1.31, "r²SCAN+rVV10": 1.38, "range": "0.57 eV, 44% of their mean size", "signs": "agree"}, "energy_over_that_at_4.6_Å_eV": {"rev-vdW-DF2": -2.89, "RPBE": -2.85, "BEEF-vdW": -2.89, "r²SCAN+rVV10": -3.21, "range": "0.36 eV, 12% of their mean size", "signs": "agree"}, "in_rev-vdW-DF2": {"move_off_the_site_Å": 1.86, "height_over_the_clean_face's_outermost_atoms_Å": 0.0, "nearest_neighbours_Å": {"Si": [2.41, 2.6, 2.79, 2.79], "Mo": [2.71]}, "bader_charge_e": -0.35, "largest_move_of_a_film_atom_Å": 0.35, "it_and_its_neighbours_Å": "As 0.00 0.00 0.00; Si 0.63 -2.29 -0.39; Si 1.75 1.91 -0.07; Mo -2.36 0.70 -1.13; Si -1.11 -1.27 -2.23; Si -0.67 2.65 -0.55"}}, {"site_under_the_outermost_atoms_Å": 2.4, "the_guest_lies": "in the site", "formation_energy_eV": {"rev-vdW-DF2": 2.99, "RPBE": 3.59, "BEEF-vdW": 3.36, "r²SCAN+rVV10": 3.71, "range": "0.72 eV, 21% of their mean size", "signs": "agree"}, "energy_over_that_at_4.6_Å_eV": {"rev-vdW-DF2": -0.83, "RPBE": -0.78, "BEEF-vdW": -0.84, "r²SCAN+rVV10": -0.88, "range": "0.10 eV, 12% of their mean size", "signs": "agree"}, "in_rev-vdW-DF2": {"move_off_the_site_Å": 0.73, "height_over_the_clean_face's_outermost_atoms_Å": -1.85, "nearest_neighbours_Å": {"Si": [2.4, 2.45, 2.59, 2.83, 2.89, 2.91], "Mo": [2.74, 2.74]}, "bader_charge_e": -0.52, "largest_move_of_a_film_atom_Å": 0.5, "it_and_its_neighbours_Å": "As 0.00 0.00 -1.85; Si 2.29 0.61 -2.20; Si 0.80 0.05 0.46; Si -1.71 -0.39 0.05; Mo 0.69 2.57 -1.22; Mo 1.96 -1.81 -1.20; Si 0.92 -2.17 -3.41; Si -0.45 2.37 -3.44; Si -0.42 -2.70 -0.85"}}, {"site_under_the_outermost_atoms_Å": 4.6, "the_guest_lies": "in the site", "formation_energy_eV": {"rev-vdW-DF2": 3.83, "RPBE": 4.36, "BEEF-vdW": 4.2, "r²SCAN+rVV10": 4.59, "range": "0.76 eV, 18% of their mean size", "signs": "agree"}, "in_rev-vdW-DF2": {"move_off_the_site_Å": 0.6, "height_over_the_clean_face's_outermost_atoms_Å": -4.25, "nearest_neighbours_Å": {"Si": [2.49, 2.56, 2.56, 2.63, 2.74, 2.8, 2.85, 2.98], "Mo": [2.74, 2.82]}, "bader_charge_e": -0.4, "largest_move_of_a_film_atom_Å": 0.36, "it_and_its_neighbours_Å": "As 0.00 0.00 -4.25; Si -1.22 1.90 -3.20; Si -2.24 -1.19 -4.58; Si 2.15 1.37 -4.01; Si 0.31 2.13 -5.76; Si -1.16 -0.73 -1.87; Mo 0.74 0.97 -1.79; Si 2.15 -0.97 -2.75; Mo -2.13 1.24 -5.61; Si -0.84 -0.76 -6.86; Si 0.22 -2.84 -3.37"}}], "doubts": ["Some of these results are doubtful; see the notes after them."], "notes_on_the_results": {"doubts": ["The state at 1.2 Å has one of the film's atoms 1.4 Å off its site, so its energy includes that rearrangement.", "The state at 1.2 Å isn't the lowest that was found. A structure with the guest over 2.4 Å from the site lies 0.06 eV lower, in rev-vdW-DF2 on the structures' mesh, and such structures weren't sought for themselves.", "The state at 1.7 Å isn't the lowest that was found. A structure with the guest over 2.4 Å from the site lies 0.37 eV lower, in rev-vdW-DF2 on the structures' mesh, and such structures weren't sought for themselves.", "The state at 2.4 Å isn't the lowest that was found. A structure with one of the film's atoms moved by over 1.5 Å lies 2.51 eV lower, in rev-vdW-DF2 on the structures' mesh, and such structures weren't sought for themselves."]}, "run_times": ["rev-vdW-DF2 single points on a crystal at several volumes in VASP, 2 runs (1 to 9 atoms): 353 to 502 s each on 16 vCPUs (AMD EPYC, Intel Xeon).", "RPBE single points on a crystal at several volumes in VASP, 2 runs (1 to 9 atoms): 25 to 166 s each on 16 vCPUs (AMD EPYC, Intel Xeon).", "BEEF-vdW single points on a crystal at several volumes in VASP, 2 runs (1 to 9 atoms): 420 to 733 s each on 16 vCPUs (AMD EPYC).", "r²SCAN+rVV10 single points on a crystal at several volumes in VASP, 2 runs (1 to 9 atoms): 94 to 584 s each on 16 vCPUs (AMD EPYC).", "a search with the learned potential PET-MAD, 5 runs (58 atoms): 49 to 90 s each on 16 vCPUs (AMD EPYC).", "rev-vdW-DF2 relaxation of a slab in VASP, with the learned potential PET-MAD choosing the steps, 12 runs (58 atoms): 381 to 2,430 s each on 16 vCPUs (AMD EPYC, Intel Xeon).", "rev-vdW-DF2 single point on a slab in VASP, with Bader's charges by critic2, 5 runs (58 atoms): 272 to 637 s each on 16 vCPUs (AMD EPYC, Intel Xeon).", "RPBE, BEEF-vdW and r²SCAN+rVV10 single points on a slab in VASP, 5 runs (58 atoms): 1,606 to 2,876 s each on 16 vCPUs (AMD EPYC).", "rev-vdW-DF2 test for spin in VASP, 5 runs (58 atoms): 986 to 1,517 s each on 16 vCPUs (AMD EPYC, Intel Xeon).", "rev-vdW-DF2 relaxation of a molecule, and its single points in four functionals, in VASP, 2 runs (2 to 4 atoms): 132 to 254 s each on 16 vCPUs (AMD EPYC)."]}